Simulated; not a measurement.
{"formula": "RbMgZnF6", "space_group": "Imma", "property": "band gap", "method": {"name": "HSE06, without phonons or spin–orbit coupling", "program": "dft", "known_error": "We have no test on such magnets, and in our tests on 44 magnetic insulators of 3d metals HSE06 missed the measured gap by 0.7 eV on average."}, "notes": ["The least direct gap is taken within one spin.", "Coordinates of k are in the reciprocal axes of the conventional cell.", "The remaining notes are on the crystal's structure and ground state.", "Without a U, r²SCAN can turn an insulating oxide or halide with moments into a metal.", "r²SCAN can give a metal moments that are too large, or that the real one lacks, and can choose the wrong order."], "structure": {"cell": {"a": 7.109, "b": 7.366, "c": 10.1}, "sites": [["Rb", "4e", 0, 0.25, 0.6181], ["Mg", "4c", 0.25, 0.25, 0.25], ["Zn", "4a", 0, 0, 0], ["F", "4e", 0, 0.25, 0.3252], ["F", "4e", 0, 0.25, 0.9339], ["F", "16j", 0.1935, 0.0485, 0.1254]], "relaxed_in": "r²SCAN", "starting_structure": "a calculated one from the Alexandria database"}, "values": {"band_gap_eV": 0.41, "gap_type": "indirect", "valence_top_at": "Γ", "conduction_bottom_at": "zone-boundary point k = (0, 0, 1)", "least_direct_gap_eV": 0.53, "least_direct_gap_at": "Γ", "sizes_of_the_largest_moments_within_atomic_spheres_μB": {"Zn": 0.32, "F": 0.17}}, "ground_state": {"method": "r²SCAN", "program": "dft", "energy_above_hull_meV_per_atom": 29, "band_gap_eV": 0.0, "magnetic_order": "ferromagnetic"}, "notes_on_the_results": {"notes": ["Both edges belong to the minority spin."]}, "run_times": {"this_property": ["HSE06 single point with band energies, 2 runs (18 atoms, 4×4×4 k-mesh, spin-polarised): 1.7 min (bands at 11 k-points) and 1.9 min (bands at 4 k-points) on 16 vCPUs (Intel Xeon)."]}}